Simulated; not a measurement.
{"formula": "BaCuTe2O7", "space_group": "Ama2", "property": "phonon spectrum", "method": {"name": "harmonic phonons by finite displacements in r²SCAN", "program": "The DFT code for the forces and phonopy 4.13 for the interpolation, with our own scripts for the force constants and sums", "known_error": "In our tests of r²SCAN on magnetic insulators, mostly with a U, the highest optical frequency at Γ, without any longitudinal shift, was typically 1% from the measured one and at worst 35% (17 crystals), and the entropy, which lacks the spins' part, up to 22% too low (4)."}, "notes": ["The force constants are from frozen waves at 6 distinct wavevectors, on a superlattice that is at least 10 Å across.", "Its magnetic state has less symmetry than its space group, as has any distortion that comes with it, which can split modes, and where it makes two kinds of one named point, the softer is listed.", "The LO–TO splitting is from Born charges and ε∞ found by perturbation theory with PBEsol+U, on the crystal as relaxed in PBEsol+U, with a U of 7 eV on Cu, so the longitudinal modes and the highest frequency are less sure than the rest.", "The optical frequencies at Γ are without the shift of the longitudinal modes.", "The sums over the modes are given whether or not the crystal survives to each temperature, and leave out anharmonicity, thermal expansion and the spins' part.", "An instability between the calculated wavevectors could be missed, as could a weak one to a uniform strain.", "The Debye temperature is that of a Debye spectrum with the same mean frequency, and can lie far from the usual one, which rests on the sound waves.", "The dispersion's lines are in the reciprocal axes of the conventional cell, and run from Γ up to the wave that doubles the primitive cell. A point with * is interpolated, which is least sure for the lowest branches, and can make a real mode imaginary. At ζ = 0 the longitudinal modes have their shift for that direction. The moments make some equivalent directions unlike. Each line is only one of those, and its indices don't say which.", "Wavevectors q are in the reciprocal axes of the conventional cell. After ≡ comes the shortest equivalent one.", "The values leave out spin–orbit coupling.", "The remaining notes are on the crystal's structure and ground state.", "r²SCAN can choose the wrong magnetic order, or give one to a crystal that really has none."], "caution": "The crystal's structure or ground state is in some doubt; see the notes after the results.", "values": {"has_imaginary_modes": false, "highest_frequency_cm-1": 785, "optical_frequencies_at_gamma_cm-1": [58, 65, 87, 87, 101, 102, 103, 105, 116, 117, 118, 120, 125, 129, 132, 153, 166, 179, 191, 198, 213, 221, 246, 250, 257, 264, 288, 295, 309, 320, 321, 321, 340, 356, 360, 368, 379, 390, 392, 401, 403, 428, 442, 449, 453, 469, 470, 504, 534, 556, 583, 591, 603, 621, 623, 629, 673, 677, 678, 723, 725, 772, 777], "highest_longitudinal_frequency_at_gamma_cm-1": 785, "frequencies_at_zone_boundary_cm-1": {"q = (0, 0, 1) ≡ (0, 1, 0)": [35, 41, 42, 64, 70, 83, 85, 91, 95, 103, 107, 113, 116, 118, 127, 131, 132, 142, 156, 161, 182, 188, 205, 213, 223, 246, 250, 258, 262, 290, 290, 314, 314, 316, 325, 347, 357, 364, 367, 384, 392, 398, 399, 412, 419, 452, 455, 465, 467, 469, 529, 538, 556, 584, 596, 599, 623, 627, 628, 676, 679, 690, 723, 726, 779, 783], "q = (0, 1/2, 1/2)": [55, 58, 68, 70, 74, 86, 92, 93, 103, 107, 111, 116, 123, 123, 133, 134, 138, 144, 160, 167, 191, 195, 196, 201, 214, 224, 226, 234, 266, 286, 291, 312, 318, 321, 334, 347, 358, 360, 381, 392, 393, 395, 415, 418, 439, 448, 459, 463, 479, 504, 508, 516, 556, 560, 616, 621, 628, 634, 668, 677, 679, 682, 720, 727, 774, 779], "q = (1/2, 0, 1) ≡ (1/2, 1, 0)": [68, 68, 78, 78, 86, 86, 90, 90, 108, 108, 115, 115, 132, 132, 147, 147, 177, 177, 190, 190, 203, 203, 218, 218, 230, 230, 250, 250, 267, 267, 280, 280, 318, 318, 333, 333, 351, 351, 378, 378, 391, 391, 421, 421, 428, 428, 450, 450, 480, 480, 505, 505, 584, 584, 602, 602, 627, 627, 667, 667, 713, 713, 742, 742, 758, 758], "q = (1/2, 1/2, 1/2)": [72, 74, 78, 80, 87, 88, 94, 108, 110, 115, 124, 130, 135, 139, 148, 148, 171, 171, 176, 177, 196, 198, 216, 216, 229, 233, 253, 255, 279, 280, 290, 291, 310, 317, 318, 318, 350, 352, 385, 392, 403, 403, 427, 428, 445, 452, 458, 462, 472, 474, 477, 481, 551, 554, 618, 621, 630, 631, 669, 670, 710, 710, 742, 743, 756, 757], "q = (1/2, 0, 0)": [75, 75, 80, 80, 84, 84, 96, 96, 104, 104, 112, 112, 127, 127, 147, 147, 176, 176, 191, 191, 202, 202, 220, 220, 230, 230, 252, 252, 266, 266, 279, 279, 318, 318, 331, 331, 352, 352, 378, 378, 404, 404, 421, 421, 429, 429, 438, 438, 482, 482, 504, 504, 583, 583, 602, 602, 627, 627, 667, 667, 713, 713, 740, 740, 761, 761]}, "dispersion_cm-1": {"(ζ, 0, 0)": {"ζ = 0": [0, 0, 0, 58, 72, 87, 87, 101, 102, 103, 108, 116, 117, 118, 120, 125, 130, 132, 153, 166, 179, 191, 198, 217, 221, 246, 250, 260, 264, 295, 299, 320, 321, 321, 340, 356, 357, 360, 373, 379, 390, 392, 401, 403, 428, 442, 450, 453, 469, 470, 504, 534, 558, 583, 591, 603, 621, 623, 645, 673, 678, 723, 725, 751, 772, 777], "ζ = 1/4*": [38, 48, 71, 81, 84, 85, 94, 100, 102, 105, 116, 117, 123, 129, 131, 137, 147, 161, 168, 179, 181, 195, 195, 221, 231, 238, 244, 262, 267, 282, 296, 300, 301, 319, 336, 353, 360, 368, 374, 375, 389, 398, 408, 411, 433, 438, 441, 447, 474, 477, 501, 521, 578, 583, 594, 600, 612, 637, 661, 662, 702, 718, 722, 752, 768, 769], "ζ = 1/2": [75, 75, 80, 80, 84, 84, 96, 96, 104, 104, 112, 112, 127, 127, 147, 147, 176, 176, 191, 191, 202, 202, 220, 220, 230, 230, 252, 252, 266, 266, 279, 279, 318, 318, 331, 331, 352, 352, 378, 378, 404, 404, 421, 421, 429, 429, 438, 438, 482, 482, 504, 504, 583, 583, 602, 602, 627, 627, 667, 667, 713, 713, 740, 740, 761, 761]}, "(0, ζ, 0)": {"ζ = 0": [0, 0, 0, 59, 65, 87, 87, 101, 102, 103, 105, 116, 118, 120, 125, 129, 132, 143, 162, 166, 179, 191, 198, 213, 221, 246, 251, 257, 264, 288, 296, 309, 320, 321, 321, 340, 356, 362, 368, 379, 392, 401, 403, 411, 429, 449, 453, 458, 469, 470, 531, 534, 556, 587, 591, 603, 621, 623, 629, 677, 678, 689, 723, 725, 777, 785], "ζ = 1/2*": [23, 24, 41, 54, 65, 86, 86, 97, 101, 103, 108, 111, 116, 124, 125, 131, 132, 142, 158, 164, 181, 189, 202, 213, 222, 246, 250, 257, 263, 289, 293, 310, 317, 318, 324, 344, 357, 363, 367, 381, 392, 400, 401, 411, 424, 452, 452, 462, 468, 469, 530, 536, 556, 585, 594, 601, 622, 625, 629, 676, 679, 689, 723, 725, 778, 784], "ζ = 1": [35, 41, 42, 64, 70, 83, 85, 91, 95, 103, 107, 113, 116, 118, 127, 131, 132, 142, 156, 161, 182, 188, 205, 213, 223, 246, 250, 258, 262, 290, 290, 314, 314, 316, 325, 347, 357, 364, 367, 384, 392, 398, 399, 412, 419, 452, 455, 465, 467, 469, 529, 538, 556, 584, 596, 599, 623, 627, 628, 676, 679, 690, 723, 726, 779, 783]}, "(0, 0, ζ)": {"ζ = 0": [0, 0, 0, 58, 65, 87, 88, 102, 102, 103, 105, 116, 117, 118, 120, 125, 129, 141, 153, 166, 191, 193, 210, 213, 228, 246, 250, 257, 264, 288, 295, 309, 320, 321, 335, 349, 356, 360, 368, 380, 390, 392, 403, 428, 442, 449, 449, 456, 470, 501, 504, 535, 556, 583, 603, 621, 623, 629, 670, 673, 677, 678, 723, 729, 772, 779], "ζ = 1/2*": [53, 58, 68, 76, 77, 78, 90, 96, 100, 108, 111, 117, 121, 123, 133, 133, 138, 145, 160, 167, 191, 194, 197, 201, 214, 225, 225, 234, 266, 286, 291, 312, 318, 322, 333, 347, 358, 360, 382, 392, 393, 394, 416, 418, 438, 448, 459, 463, 479, 505, 506, 517, 556, 560, 618, 622, 628, 631, 673, 677, 679, 679, 720, 726, 774, 779], "ζ = 1": [35, 41, 42, 64, 70, 83, 85, 91, 95, 103, 107, 113, 116, 118, 127, 131, 132, 142, 156, 161, 182, 188, 205, 213, 223, 246, 250, 258, 262, 290, 290, 314, 314, 316, 325, 347, 357, 364, 367, 384, 392, 398, 399, 412, 419, 452, 455, 465, 467, 469, 529, 538, 556, 584, 596, 599, 623, 627, 628, 676, 679, 690, 723, 726, 779, 783]}}, "density_of_states": {"bin_width_cm-1": 40, "percent_of_modes": [0, 6, 12, 9, 7, 6, 5, 7, 5, 6, 6, 7, 3, 1, 3, 5, 3, 3, 3, 2]}, "mean_frequency_cm-1": 343, "mean_frequency_by_element_cm-1": {"Ba": 97, "Cu": 210, "Te": 216, "O": 434}, "debye_temperature_of_the_mean_frequency_K": 659, "widest_gap_cm-1": 13, "branch_groups": [{"branches": 52, "range_cm-1": [0, 538], "kinetic_energy_percent": {"O": 55, "Te": 22, "Ba": 12, "Cu": 11}}, {"branches": 14, "range_cm-1": [551, 785], "kinetic_energy_percent": {"O": 94}}], "zero_point_energy_meV_per_atom": 63.8, "vibrational_free_energy_meV_per_atom": {"50 K": 64, "100 K": 62, "200 K": 51, "298 K": 33, "600 K": -60, "1000 K": -239}, "vibrational_entropy_J_per_K_mol_atoms": {"50 K": 1.8, "100 K": 6.0, "200 K": 14.4, "298 K": 21.4, "600 K": 36.5, "1000 K": 48.6}, "isochoric_heat_capacity_J_per_K_mol_atoms": {"50 K": 3.8, "100 K": 8.8, "200 K": 15.6, "298 K": 19.3, "600 K": 23.2, "1000 K": 24.3}, "isochoric_specific_heat_at_298_K_J_per_g_K": 0.374, "mean_on_site_force_constant_N_per_m": {"Ba": 88, "Cu": 210, "Te": 553, "O": 211}, "rms_displacement_along_one_axis_at_298_K_Å": {"Ba": 0.087, "Cu": 0.078, "Te": 0.067, "O": 0.091}, "rms_displacement_along_one_axis_at_0_K_Å": {"Ba": 0.037, "Cu": 0.04, "Te": 0.031, "O": 0.057}, "rms_displacement_by_axis_at_298_K_Å": {"Ba": {"a": 0.089, "b": 0.092, "c": 0.08}, "Cu": {"a": 0.065, "b": 0.097, "c": 0.068}, "Te": {"a": 0.064, "b": 0.073, "c": 0.062}, "O": {"a": 0.089, "b": 0.103, "c": 0.079}}}, "structure": {"cell": {"a": 5.492, "b": 15.6, "c": 7.226}, "sites": [["Ba", "4b", 0.25, 0.2094, 0], ["Cu", "4b", 0.25, 0.1317, 0.4908], ["Te", "4b", 0.25, 0.4224, 0.7407], ["Te", "4b", 0.25, 0.4289, 0.2448], ["O", "4a", 0, 0, 0.1331], ["O", "4b", 0.25, 0.3665, 0.4991], ["O", "4b", 0.25, 0.4811, 0.9738], ["O", "8c", 0.0023, 0.3435, 0.8109], ["O", "8c", 0.0073, 0.1449, 0.6879]], "relaxed_in": "r²SCAN", "starting_structure": "a measured one from the Crystallography Open Database"}, "ground_state": {"method": "r²SCAN", "program": "dft", "energy_above_hull_meV_per_atom": 0, "magnetic_order": "antiferromagnetic"}, "notes_on_the_results": {"notes": ["The zone's boundary is listed only where a wave doubles the cell. The softest mode there has 55% of its kinetic energy on Te and 31% on O, and moves the atoms mostly along a. O moves furthest.", "The forces are those of its calculated antiferromagnetic order at 0 K.", "The remaining notes are on the crystal's structure and ground state.", "Without a U, the gap in r²SCAN of a compound with moments on an open d shell can be several times too narrow."]}, "run_times": {"this_property": ["r²SCAN single point, 302 runs (spin-polarised): from 40 s (44 atoms, 48 k-points) to 2.9 min (88 atoms, 24 k-points) on 16 vCPUs (AMD EPYC), summing to 7.9 h.", "PBEsol+U single point, 3 runs (44 atoms, spin-polarised): from 18 s (24 k-points) to 36 s (72 k-points) on 16 vCPUs (AMD EPYC), summing to 85 s.", "PBEsol+U search for the lowest filling of the orbitals (44 atoms, 6 k-points, spin-polarised, light settings): 83 s on 4 vCPUs (AMD EPYC).", "PBEsol+U relaxation (44 atoms, 24 k-points, spin-polarised, 7 steps): 59 s on 16 vCPUs (AMD EPYC).", "PBEsol+U single point with band energies, 2 runs (44 atoms, 72 k-points, spin-polarised): 79 s (bands at 44 k-points) and 81 s (bands at 34 k-points) on 16 vCPUs (AMD EPYC).", "PBEsol+U DFPT permittivity and Born charges with their ground state (44 atoms, 24 k-points, 128-point k-mesh for the field's response in a reduced basis, spin-polarised): 28 min on 32 vCPUs (Intel Xeon).", "phonopy, phonon spectrum and thermal properties from given force constants (22 atoms): 8 s on 4 vCPUs (AMD EPYC).", "phonopy, phonon density of states from given force constants (22 atoms): 5 s on 4 vCPUs (AMD EPYC).", "phonopy, phonon dispersion from given force constants (22 atoms): 2 s on 4 vCPUs (AMD EPYC).", "Together these used 143 vCPU-hours."]}}